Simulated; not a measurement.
{"formula": "YCrWO6", "space_group": "P-31c", "property": "band gap and magnetic moments under pressure", "method": {"name": "r²SCAN+U (U = 1 eV on Cr and 3 eV on W), from cells of slightly less and more volume with the shape and atoms relaxed, at 0 K", "program": "dft", "known_error": "In our tests of r²SCAN on nine mostly stiff crystals without moments, the gap's dE/d ln V was on average 1.0 eV from the measured one and its dE/dP 7 meV per GPa, though a soft crystal's error per GPa can be many times that, and those tests say nothing of a magnet's slopes."}, "notes": ["The slopes leave out spin–orbit coupling, which can change them.", "The remaining notes are on the crystal's structure and ground state.", "In our tests on oxides, the gap in r²SCAN with a U missed measured ones by 0.5 eV on average, and was about as often too wide as too narrow.", "With spin–orbit coupling a gap in r²SCAN+U is usually too narrow, so it needn't be nearer the real one than the gap without.", "r²SCAN+U can choose the wrong magnetic order, or give one to a crystal that really has none."], "caution": "The crystal's structure or ground state is in some doubt; see the notes after the results.", "structure": {"cell": {"a": 5.1, "c": 9.722}, "sites": [["Y", "2b", 0, 0, 0], ["Cr", "2c", "1/3", "2/3", 0.25], ["W", "2d", "2/3", "1/3", 0.25], ["O", "12i", 0.0096, 0.3655, 0.6404]], "relaxed_in": "r²SCAN+U (U = 1 eV on Cr and 3 eV on W)", "starting_structure": "a calculated one from the Open Quantum Materials Database"}, "values": {"gap_slope_with_pressure_meV_per_GPa": -8.1, "gap_slope_with_log_volume_eV": 1.3, "least_direct_gap_slope_with_log_volume_eV": 1.64, "log_moment_slope_with_log_volume": 0.11, "hydrostatic_bulk_modulus_GPa": 161}, "ground_state": {"method": "r²SCAN+U", "program": "dft", "energy_above_hull_meV_per_atom": 36, "band_gap_eV": 2.62, "band_gap_with_spin_orbit_eV": 2.5, "magnetic_order": "ferromagnetic", "kind_of_order_is_decided_in_this_method": false}, "notes_on_the_results": {"notes": ["With 2% less and more volume (steps of 0.02 in ln V), and the shape and atoms relaxed, in the same magnetic order, the pressure changes by +3.36 and −3.09 GPa, which is a bulk modulus of 161 GPa. Each 1% of volume changes a by 0.22% and c by 0.56%.", "The r²SCAN+U gap changes by −27 meV when squeezed and by +25 meV when stretched, so dE/d ln V is 1.30 eV and dE/dP is −8.1 meV per GPa.", "The least direct gap changes by −34 meV when squeezed and by +32 meV when stretched, so its dE/d ln V is 1.64 eV and its dE/dP is −10.2 meV per GPa.", "The integral of the spin density's size, which is 0.35 μB per atom, changes by −0.21% when squeezed and by +0.22% when stretched, so d ln m/d ln V is 0.11. The net moment doesn't change.", "The remaining notes are on the crystal's structure and ground state.", "The crystal lies 36 meV per atom above another structure of this formula, one from OQMD in space group Pna2_1.", "The magnetic order is undecided, since the lowest states are too close to rank with confidence.", "The gap depends on the order: in r²SCAN+U and on the same k-points, another state, with opposed spins and no net moment, has a gap that is 0.13 eV wider."]}, "run_times": {"this_property": ["r²SCAN+U relaxation in a fixed cell, 5 runs (18 atoms, 256 k-points, spin-polarised): from 11 s (2 steps) to 21 s (4 steps) on 16 vCPUs (AMD EPYC), summing to 85 s.", "r²SCAN+U single point with band energies, 3 runs (18 atoms, 256 k-points, bands at 31 k-points, spin-polarised): 9 to 14 s each on 16 vCPUs (AMD EPYC), summing to 35 s.", "Together these used 32 vCPU-minutes."]}}